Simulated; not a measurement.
{"material": "amorphous SiO₂/largely crystalline HfO₂ with an oxide layer of 50% Ag and 50% V", "family": "dipole layers between amorphous silica and largely crystalline hafnia", "design": {"dopant": "Ag", "codopant": "V", "share": 50}, "added_cations_1e14_per_cm2": {"Ag": 3.63, "V": 3.63}, "method": "Learned potentials made this structure. NEP89 quenched the two films, and PET-MAD relaxed them, and then, with every mass set to 25 u, melted the middle of the stack at 5000 K, held it at 3200 K for 4.5 ps, cooled it to 1400 K in 9 ps and then to 100 K, and relaxed it. r²SCAN at 500 eV (PAW, Γ point, dipole correction) then relaxed it for up to 12 steps, towards 0.12 eV/Å. Atoms tagged 0 stayed where the potentials put them, and those tagged 2 moved as one body. The undoped stacks' and crystalline oxides' values were calculated beforehand in the DFT code, with the same PAW files. A threshold shift is the vacuum step of a blank, which is the same stack with a layer of HfO₂, less this stack's.", "check_against_measurements": "This method missed its check: for six elements, differences between mean shifts were 0.32 V off, where 0.25 was allowed and predicting no change gives 0.44. That supports a large change's direction, and not its size. The other quantities are unchecked. No measured shift was compared for Ag. No measured shift was compared for V.", "limits": "There is no silicon channel, gate metal or fixed charge, and the layer was put at the interface by hand. The potentials have no explicit long-range electrostatics. PET-MAD's energies favour large dipoles more than r²SCAN's do, so it probably exaggerates differences between layers. The slab's free faces can set its gap. The melt's height is fixed by an assumed volume for each oxide, which the added thickness mostly repeats.", "note": "This is one small glass. Its step scatters from glass to glass by 0.6 to 1.2 V, depending on the layer, so only the mean of many is a prediction. A state's shares are as the DFT code divides it among the atoms, and another division would give other shares.", "zero_of_the_shifts": "The blank only adds HfO₂ to HfO₂, which should shift nothing, yet its vacuum step lies 0.26 ± 0.05 V from that of the stack with no layer, for an unknown cause. So the zero of these shifts is unsure by about that much, and those from the blank were mostly more negative than the measured ones.", "threshold_shift_of_all_cells_V": {"mean": -0.588, "standard_error": 0.077, "cells": 123, "mean_from_the_stack_with_no_layer": -0.32}, "r2SCAN": {"vacuum_step_hafnia_less_silica_eV": -0.804, "slab_gap_eV": 2.199, "highest_filled_state_shares": {"O": 0.46, "Si": 0.0, "Hf": 0.03, "Ag": 0.5, "V": 0.01}, "lowest_empty_state_shares": {"O": 0.25, "Si": 0.0, "Hf": 0.04, "Ag": 0.02, "V": 0.69}, "threshold_shift_V": -0.819, "largest_force_left_eV_per_angstrom": 0.387, "dopants": {"Ag": {"effective_coordination_number": 3.81, "oxygen_bond_angstrom": 2.402, "share_of_its_oxygens_on_Si": 0.25, "share_of_its_oxygens_on_Hf": 0.67}, "V": {"effective_coordination_number": 3.73, "oxygen_bond_angstrom": 1.709, "share_of_its_oxygens_on_Si": 0.12, "share_of_its_oxygens_on_Hf": 0.69}}, "Si_O_Si_bridges": 45, "oxygens_on_one_Si": 6, "O_O_bonds": 0}, "structure_from_the_learned_potentials": {"cell_angstrom": [10.5, 10.5, 29.0], "elements": "O Si O Si O O O Si Si Si Si O O O O O O O Si O O O O O O O O Si Si O O O Si Si Si Si O O O O O Si O Si Si O O Si O O O Si Si Si O O Si O O O O O O O O O O Si Si O O Si O O O O Hf O Hf O Hf O O O O O O O Hf O O O O Hf O Hf Hf Hf Hf Hf O O O O O O O O Hf Hf O O O O O O O O Hf Hf O O Hf O Hf O O Hf O Hf O Hf O O Hf O Hf O Hf Hf O Hf O O O O O O O O Ag O V O Ag O V V O O V O Ag Ag", "tags": "11100011011101111000110011011101001011001111000111100000000100000100000112211211111112122112122122112222121111211122211212222222211211212212112211111111111111111111", "positions_angstrom": [[7.91, 4.29, 11.826], [3.783, 2.495, 11.973], [6.892, 2.652, 9.933], [8.991, 2.382, 6.323], [5.299, 9.043, 7.222], [9.316, 6.219, 5.237], [9.098, 8.69, 14.895], [8.558, 0.46, 11.714], [4.609, 7.704, 7.805], [1.664, 4.533, 11.277], [6.96, 2.968, 11.532], [1.805, 10.38, 10.275], [9.418, 9.768, 7.585], [10.173, 0.248, 11.79], [6.875, 5.641, 9.531], [0.992, 7.109, 14.145], [4.285, 5.135, 9.582], [3.86, 3.095, 8.11], [1.38, 1.75, 6.682], [6.755, 5.609, 5.23], [4.48, 6.18, 14.149], [4.877, 7.609, 9.396], [10.026, 8.776, 5.236], [5.055, 3.831, 5.971], [5.51, 6.283, 11.595], [8.425, 0.612, 10.077], [8.08, 2.36, 7.677], [0.694, 7.027, 12.576], [9.347, 4.988, 11.48], [6.949, 7.588, 13.743], [10.437, 7.407, 7.435], [7.804, 1.785, 12.29], [5.292, 5.45, 5.903], [2.692, 6.386, 6.254], [2.691, 0.924, 9.415], [8.342, 5.941, 8.863], [0.957, 8.542, 12.061], [9.692, 6.361, 12.3], [0.071, 2.704, 6.596], [8.96, 0.892, 5.619], [1.91, 4.263, 9.697], [0.559, 9.641, 10.964], [0.152, 3.995, 11.684], [7.714, 8.997, 14.115], [9.948, 10.167, 6.086], [8.339, 5.241, 7.422], [8.464, 3.611, 5.404], [7.557, 1.496, 8.994], [7.92, 9.771, 12.65], [1.714, 6.093, 11.704], [2.798, 3.795, 12.169], [4.161, 2.634, 6.588], [5.199, 0.071, 7.737], [8.218, 5.172, 5.803], [0.951, 0.298, 6.084], [2.693, 2.35, 5.917], [10.4, 7.28, 5.804], [2.547, 5.174, 7.347], [3.906, 0.121, 8.716], [10.277, 8.778, 9.83], [8.208, 7.57, 8.704], [5.4, 6.366, 7.27], [3.919, 6.022, 5.22], [6.625, 0.3, 8.445], [1.715, 1.569, 8.246], [3.395, 1.914, 10.497], [4.995, 1.237, 6.611], [9.597, 8.398, 8.434], [3.162, 4.442, 8.675], [3.12, 7.67, 7.148], [1.366, 6.71, 5.402], [5.436, 6.186, 9.996], [3.821, 4.174, 15.815], [1.833, 9.714, 23.776], [1.834, 6.216, 23.78], [5.824, 4.049, 17.963], [4.461, 4.489, 19.459], [1.832, 2.714, 23.776], [5.213, 9.703, 16.568], [0.287, 6.12, 20.081], [4.471, 0.968, 19.517], [0.294, 9.66, 20.093], [8.206, 2.561, 19.324], [2.481, 8.01, 19.2], [9.448, 5.968, 16.01], [4.238, 4.467, 21.767], [2.418, 4.47, 19.288], [9.488, 4.472, 21.765], [2.984, 7.965, 23.352], [5.303, 9.736, 20.168], [0.198, 0.957, 18.174], [9.492, 7.964, 21.767], [0.028, 7.804, 18.027], [2.981, 0.965, 23.349], [6.759, 0.967, 21.963], [1.665, 6.257, 18.549], [0.398, 9.714, 22.247], [5.649, 6.216, 22.251], [4.549, 8.013, 19.384], [9.314, 8.01, 19.673], [9.485, 0.971, 21.764], [1.513, 4.467, 21.962], [9.525, 9.718, 23.715], [9.523, 2.719, 23.716], [8.19, 4.646, 17.936], [9.526, 6.216, 23.722], [0.168, 4.33, 17.931], [4.561, 8.577, 12.789], [1.603, 9.788, 18.37], [9.312, 4.576, 19.627], [6.763, 4.468, 21.961], [3.768, 9.961, 18.072], [0.172, 2.788, 20.124], [1.882, 2.326, 16.477], [4.235, 0.966, 21.766], [7.086, 6.216, 23.779], [4.276, 9.717, 23.724], [1.29, 9.39, 16.387], [3.625, 6.34, 15.976], [8.23, 0.967, 23.348], [1.716, 6.415, 16.521], [4.276, 6.214, 23.72], [8.235, 7.965, 23.35], [1.518, 7.966, 21.96], [2.981, 4.464, 23.35], [7.082, 2.718, 23.777], [6.766, 7.965, 21.962], [5.645, 2.717, 22.25], [7.084, 9.715, 23.777], [9.356, 0.839, 19.653], [3.696, 2.66, 18.165], [5.646, 9.715, 22.251], [7.872, 2.793, 16.467], [8.304, 9.698, 19.372], [0.396, 2.717, 22.247], [2.408, 0.981, 19.435], [8.233, 4.467, 23.35], [1.51, 0.966, 21.96], [1.511, 2.615, 18.576], [0.398, 6.217, 22.251], [5.259, 2.742, 20.189], [0.134, 7.789, 15.823], [4.24, 7.972, 21.769], [4.272, 2.716, 23.719], [9.432, 5.371, 9.884], [4.406, 1.197, 15.865], [8.276, 6.334, 19.818], [5.286, 6.239, 20.124], [3.876, 6.18, 18.001], [5.874, 8.332, 17.871], [5.116, 0.198, 13.546], [6.669, 9.812, 15.085], [7.031, 2.798, 17.905], [6.092, 1.276, 18.044], [6.988, 6.495, 17.794], [3.345, 1.506, 13.164], [5.349, 7.197, 13.083], [9.43, 4.364, 16.509], [10.148, 3.496, 15.319], [5.391, 2.955, 12.032], [3.572, 2.601, 16.408], [4.094, 8.292, 15.811], [1.335, 2.622, 14.083], [2.391, 10.368, 14.68]]}, "structure_after_r2SCAN": {"cell_angstrom": [10.5, 10.5, 29.0], "elements": "O Si O Si O O O Si Si Si Si O O O O O O O Si O O O O O O O O Si Si O O O Si Si Si Si O O O O O Si O Si Si O O Si O O O Si Si Si O O Si O O O O O O O O O O Si Si O O Si O O O O Hf O Hf O Hf O O O O O O O Hf O O O O Hf O Hf Hf Hf Hf Hf O O O O O O O O Hf Hf O O O O O O O O Hf Hf O O Hf O Hf O O Hf O Hf O Hf O O Hf O Hf O Hf Hf O Hf O O O O O O O O Ag O V O Ag O V V O O V O Ag Ag", "tags": "11100011011101111000110011011101001011001111000111100000000100000100000112211211111112122112122122112222121111211122211212222222211211212212112211111111111111111111", "positions_angstrom": [[7.973, 4.256, 11.824], [3.829, 2.499, 11.959], [6.921, 2.642, 9.934], [8.991, 2.382, 6.323], [5.299, 9.043, 7.222], [9.316, 6.219, 5.237], [9.398, 8.586, 14.661], [8.609, 0.438, 11.668], [4.609, 7.704, 7.805], [1.695, 4.489, 11.219], [6.997, 2.958, 11.529], [1.833, 10.37, 10.253], [9.418, 9.768, 7.585], [10.229, 0.272, 11.755], [6.864, 5.603, 9.47], [1.287, 6.966, 13.972], [4.26, 5.152, 9.604], [3.86, 3.095, 8.11], [1.38, 1.75, 6.682], [6.755, 5.609, 5.23], [4.647, 5.986, 13.914], [4.88, 7.614, 9.386], [10.026, 8.776, 5.236], [5.055, 3.831, 5.971], [5.65, 6.372, 11.526], [8.471, 0.612, 10.038], [8.08, 2.36, 7.677], [0.812, 6.986, 12.455], [9.397, 4.979, 11.47], [7.138, 7.477, 13.665], [10.437, 7.407, 7.435], [7.796, 1.722, 12.265], [5.292, 5.45, 5.903], [2.692, 6.386, 6.254], [2.703, 0.938, 9.411], [8.342, 5.941, 8.863], [1.007, 8.535, 12.021], [9.785, 6.349, 12.275], [0.071, 2.704, 6.596], [8.96, 0.892, 5.619], [1.902, 4.167, 9.648], [0.591, 9.64, 10.938], [0.188, 3.972, 11.653], [7.95, 8.869, 14.005], [9.948, 10.167, 6.086], [8.339, 5.241, 7.422], [8.464, 3.611, 5.404], [7.567, 1.491, 8.985], [8.023, 9.687, 12.544], [1.756, 6.081, 11.482], [2.83, 3.788, 12.129], [4.161, 2.634, 6.588], [5.199, 0.071, 7.737], [8.218, 5.172, 5.803], [0.951, 0.298, 6.084], [2.693, 2.35, 5.917], [10.4, 7.28, 5.804], [2.547, 5.174, 7.347], [3.906, 0.121, 8.716], [10.283, 8.775, 9.825], [8.208, 7.57, 8.704], [5.4, 6.366, 7.27], [3.919, 6.022, 5.22], [6.625, 0.3, 8.445], [1.715, 1.569, 8.246], [3.426, 1.909, 10.491], [4.995, 1.237, 6.611], [9.597, 8.398, 8.434], [3.162, 4.442, 8.675], [3.12, 7.67, 7.148], [1.366, 6.71, 5.402], [5.451, 6.187, 9.957], [4.147, 3.903, 15.594], [2.094, 9.351, 23.521], [2.095, 5.853, 23.525], [6.144, 3.667, 17.716], [4.758, 4.118, 19.205], [2.093, 2.351, 23.521], [5.581, 9.424, 16.519], [0.53, 5.777, 19.842], [4.691, 0.583, 19.333], [0.554, 9.32, 19.868], [8.458, 2.158, 19.041], [2.751, 7.64, 19.021], [9.742, 5.927, 15.779], [4.499, 4.104, 21.512], [2.718, 4.11, 19.081], [9.749, 4.109, 21.51], [3.245, 7.602, 23.097], [5.563, 9.36, 19.953], [0.484, 0.62, 17.92], [9.753, 7.601, 21.512], [0.357, 7.577, 17.813], [3.242, 0.602, 23.094], [7.02, 0.604, 21.708], [1.96, 5.892, 18.33], [0.659, 9.351, 21.992], [5.91, 5.853, 21.996], [4.815, 7.642, 19.186], [9.592, 7.647, 19.407], [9.746, 0.608, 21.509], [1.774, 4.104, 21.707], [9.786, 9.355, 23.46], [9.784, 2.356, 23.461], [8.577, 4.068, 17.393], [9.787, 5.853, 23.467], [0.551, 4.156, 17.723], [4.698, 8.588, 12.868], [1.886, 9.429, 18.168], [9.574, 4.184, 19.329], [7.024, 4.105, 21.706], [4.01, 9.562, 17.913], [0.425, 2.464, 19.847], [2.124, 2.119, 16.227], [4.496, 0.603, 21.511], [7.346, 5.853, 23.524], [4.536, 9.354, 23.469], [1.638, 9.167, 16.172], [3.897, 6.08, 15.774], [8.491, 0.604, 23.093], [1.997, 6.169, 16.31], [4.536, 5.851, 23.465], [8.496, 7.602, 23.095], [1.779, 7.603, 21.705], [3.242, 4.101, 23.095], [7.343, 2.355, 23.522], [7.026, 7.602, 21.707], [5.906, 2.354, 21.995], [7.345, 9.352, 23.522], [9.645, 0.478, 19.389], [3.967, 2.316, 17.897], [5.907, 9.352, 21.996], [7.758, 1.925, 16.257], [8.611, 9.334, 19.068], [0.656, 2.354, 21.992], [2.648, 0.661, 19.211], [8.494, 4.104, 23.095], [1.77, 0.602, 21.705], [1.804, 2.271, 18.32], [0.658, 5.854, 21.996], [5.554, 2.363, 19.925], [0.413, 7.641, 15.624], [4.501, 7.609, 21.514], [4.533, 2.353, 23.464], [9.438, 5.378, 9.877], [4.636, 0.89, 15.651], [8.563, 5.927, 19.307], [5.589, 5.863, 19.884], [4.146, 5.826, 17.797], [6.211, 7.956, 17.722], [5.473, 0.27, 13.43], [6.972, 9.665, 15.032], [7.161, 2.209, 17.687], [6.216, 0.659, 17.879], [7.041, 5.913, 17.388], [3.459, 1.48, 13.143], [5.496, 7.184, 13.056], [9.893, 4.325, 16.287], [10.157, 3.278, 15.066], [5.433, 2.968, 12.022], [3.833, 2.326, 16.142], [4.473, 7.989, 15.684], [1.291, 2.212, 13.948], [2.698, 10.109, 14.432]]}, "run_times": ["melt and quench of 2 cells with the learned potential PET-MAD, 64 runs (164 atoms): 2,254 to 5,257 s each on 4 vCPUs (AMD EPYC, Intel Xeon).", "r²SCAN relaxation, 126 runs (164 atoms): 85 to 1,202 s each on 16 vCPUs (AMD EPYC, Intel Xeon).", "HSE06 single point, 4 runs (164 atoms): 884 to 1,703 s each on 16 vCPUs (Intel Xeon)."]}